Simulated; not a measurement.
{"formula": "Zr2TiNiIr2Al3", "space_group": "Amm2", "property": "orbital make-up of the electronic states", "method": {"name": "r²SCAN, with Löwdin's projections of the states", "program": "our DFT code", "known_error": "In our tests on 61 crystals, our DFT code and VASP agreed within 0.05 eV on a centre and 1 point on a share nine times in ten, but another choice of orbitals often changes a share by 10 to 60% of itself, and typically moves a centre by 0.1 eV, or by 0.3 for an early metal's d and 0.7 for a metal's p."}, "notes": ["Our DFT code projects the states on free atoms' orbitals, made orthogonal by Löwdin's method, and our own script averages over energy, so counts and shares are approximate.", "A shell's centre is the mean energy of the middle 80% of its filled states, over all its element's atoms, and its marks are the means around their 10% and 90% points. Its count includes its share of the bonds, so a formally empty shell has one too.", "Energies are from the Fermi level, and states are counted down to −12 eV, or −17 for Zr 4d, Ti 3d and Al 3p. A shell may have gaps between its marks, so its centre is a mean and needn't be a level. Weight in a distant band can pull a mark far out, and the centre too.", "Densities of states are of both spins, and are converged to about 5%, except beside narrow peaks and in dips. Those at the Fermi level are averaged over about 0.1 eV, so beside a steep edge they take in its tail.", "The rest of the states lies in shells that aren't named, such as most elements' outer s, or in no orbital, as between the atoms. Most metals' empty p shells aren't projected on, so their neighbours' counts and shares take in part of that weight.", "These states are calculated without spin–orbit coupling, which would split Ir 5d."], "values": {"filled_shells": {"Zr 4d": {"electrons_per_atom": 3.1, "centre_eV": -2.75, "lower_mark_eV": -5.5, "upper_mark_eV": -0.5}, "Ti 3d": {"electrons_per_atom": 2.8, "centre_eV": -2.23, "lower_mark_eV": -4.8, "upper_mark_eV": -0.4}, "Ni 3d": {"electrons_per_atom": 8.9, "centre_eV": -2.3, "lower_mark_eV": -3.4, "upper_mark_eV": -1.1}, "Ir 5d": {"electrons_per_atom": 8.0, "centre_eV": -3.33, "lower_mark_eV": -4.7, "upper_mark_eV": -1.8}, "Al 3p": {"electrons_per_atom": 2.4, "centre_eV": -3.16, "lower_mark_eV": -6.5, "upper_mark_eV": -0.5}}, "states_at_the_fermi_level_per_eV_per_atom": 0.31, "mean_states_per_eV_per_atom_in_ranges_from_the_fermi_level": {"−1.5 to 0 eV": 0.63, "−0.3 to 0 eV": 0.54, "0 to 0.3 eV": 0.21, "0 to 1.5 eV": 0.58}, "shares_at_the_fermi_level_percent": {"Al 3p": 26, "Zr 4d": 25, "Ir 5d": 17, "Ti 3d": 14, "Ni 3d": 9, "the rest": 8}, "states_at_the_fermi_level_per_eV_per_atom_of_its_element": {"Zr 4d": 0.36, "Ti 3d": 0.41, "Ni 3d": 0.26, "Ir 5d": 0.25, "Al 3p": 0.24}}, "structure": {"cell": {"a": 3.223, "b": 12.433, "c": 7.244}, "sites": [["Zr", "4d", 0, 0.1991, 0], ["Ti", "2a", 0, 0, 0.4065], ["Ni", "2a", 0, 0, 0.8034], ["Ir", "4e", 0.5, 0.1608, 0.3059], ["Al", "2b", 0.5, 0, 0.0618], ["Al", "4e", 0.5, 0.1234, 0.67]], "relaxed_in": "r²SCAN", "starting_structure": "a calculated one from the Open Quantum Materials Database"}, "ground_state": {"method": "r²SCAN", "program": "our DFT code", "energy_above_hull_meV_per_atom": 54, "magnetic_order": "none"}, "notes_on_the_results": {"notes": ["Within 1.5 eV of the Fermi level the density of states, per eV and atom and averaged over about 0.1 eV, is highest (1.13) at the upper end of that range. Within 1.5 eV of the Fermi level it is lowest (0.19) at +0.15 eV."]}, "run_times": {"this_property": ["Our DFT code, r²SCAN single point with density of states (9 atoms, 396 k-points, 2,420-point k-mesh for the density of states): 34 s on 16 vCPUs (AMD EPYC)."]}}